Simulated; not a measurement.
{"formula": "Co3Pt", "space_group": "P6_3/mmc", "property": "magnetic moments under pressure", "method": {"name": "r²SCAN, from cells of slightly less and more volume with the shape and atoms relaxed, at 0 K", "program": "dft", "known_error": "In our tests of r²SCAN on three strongly magnetic metals, the net moment's fall with pressure was within 12% of the measured one in two of them, but three times too small in YFe₂, and in 29 crystals whose d ln m/d ln V was 1 or more, another meta-GGA found no magnetic order in half, and typically differed by a factor of two in the rest."}, "notes": ["The values leave out spin–orbit coupling.", "The remaining notes are on the crystal's structure and ground state.", "r²SCAN can give a metal moments that are too large, or that the real one lacks, and can choose the wrong order."], "structure": {"cell": {"a": 5.194, "c": 4.108}, "sites": [["Co", "6h", 0.8433, 0.6866, 0.25], ["Pt", "2c", "1/3", "2/3", 0.25]], "relaxed_in": "r²SCAN", "starting_structure": "a calculated one from the Materials Project"}, "values": {"log_moment_slope_with_log_volume": 0.41, "hydrostatic_bulk_modulus_GPa": 229}, "ground_state": {"method": "r²SCAN", "program": "dft", "energy_above_hull_meV_per_atom": 0, "magnetic_order": "ferromagnetic"}, "notes_on_the_results": {"notes": ["With 2% less and more volume (steps of 0.02 in ln V), and the shape and atoms relaxed, in the same magnetic order, the pressure changes by +4.83 and −4.35 GPa, which is a bulk modulus of 229 GPa. Each 1% of volume changes a by 0.35% and c by 0.31%.", "The integral of the spin density's size, which is 1.76 μB per atom, changes by −0.82% when squeezed and by +0.83% when stretched, so d ln m/d ln V is 0.41. The net moment changes by −0.038 and +0.042 μB per formula unit."]}, "run_times": {"this_property": ["r²SCAN relaxation in a fixed cell, 5 runs (8 atoms, 1,200 k-points, spin-polarised): from 12 s (1 step) to 24 s (3 steps) on 16 vCPUs (AMD EPYC), summing to 90 s."]}}